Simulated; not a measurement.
{"formula": "Li2SrGeS4", "space_group": "I-42m", "property": "core-level shift in X-ray photoemission", "of": {"line": "S 2p", "reference": "2H-TaS₂, in space group 194"}, "method": {"name": "r²SCAN without spin–orbit coupling, with a core electron taken out of one atom in a supercell of 32 atoms, and the valence electrons relaxed (ΔSCF). Our own script subtracts the reference crystal's result", "program": "VASP 6.6.1, with our DFT code and pydefect 0.10.1 for a charged supercell's images", "known_error": "In our tests on 31 lines of mostly covalent crystals with a gap and no oxygen or halogen, it missed the measured shifts by 0.3 eV on average, usually too high, and by about 0.9 in diamond, AlN and ZnS, while in ionic oxides most shifts were about 1 eV too high."}, "notes": ["The hole leaves the supercell charged. The screening part includes a correction of +0.52 eV for its periodic images, with the electrons' permittivity of 4.5 to 4.6 that our DFT code gives in r²SCAN.", "Counted from the valence band's top, as the known error's measurements of such crystals are too, a shift tells as much of that top as of the atom's charge. Counted from the Fermi level, as most spectra are, the line would lie higher by up to that top's real distance from the conduction band. The top is r²SCAN's, whose error differs between kinds of state, so a small shift between two crystals with unlike tops may be the functional's.", "A positive shift is a higher binding energy than the reference's. The initial-state part is from the level's depth in the ground state, and the screening part is positive where the hole is screened less well than in the reference. Satellites, vibrations and surfaces are left out.", "The level's depth is from the crystal's own cell, and the screening part from two runs of the supercell with the same settings, with the hole and without. There the hole's atom is a species of its own, and the others may have softer PAW files.", "The reference was calculated at its measured structure.", "The remaining notes are on the crystal's structure and ground state.", "The gap in r²SCAN is typically 20 to 30% too narrow, by our tests."], "values": {"binding_energy_from_the_valence_band_top_eV": 160.59, "binding_energy_shift_eV": -0.22, "initial_state_part_eV": -1.18, "screening_part_eV": 0.96, "counted_from": "the valence band's top", "reference_counted_from": "the Fermi level"}, "structure": {"cell": {"a": 6.56, "c": 7.822}, "sites": [["Li", "4d", 0, 0.5, 0.25], ["Sr", "2a", 0, 0, 0], ["Ge", "2b", 0, 0, 0.5], ["S", "8i", 0.1959, 0.1959, 0.3379]], "relaxed_in": "r²SCAN", "starting_structure": "a measured one from the Crystallography Open Database"}, "ground_state": {"method": "r²SCAN", "program": "our DFT code", "energy_above_hull_meV_per_atom": 0, "magnetic_order": "none"}, "run_times": {"this_property": ["Our DFT code, r²SCAN DFPT permittivity and Born charges with their ground state (8 atoms, 5×5×5 k-mesh, 5×5×5 k-mesh for the density and further k-points of its own for the field's response): 7 s on 16 vCPUs (AMD EPYC).", "pydefect, image-charge correction: 1 s on 4 vCPUs (AMD EPYC).", "Its runs, timed or not, include those on its reference."]}}